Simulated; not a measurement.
{"formula": "Sr2PdPt2", "space_group": "Immm", "property": "optical response and colour of a metal", "method": {"name": "r²SCAN", "program": "dft", "known_error": "In our tests on 21 metals, its reflectance near 633 nm missed the measured one by 4 percentage points in the median, but by 19 to 28 in copper, TiN and AuAl₂, and in an earlier test by 38 in VN."}, "notes": ["The spectrum is that of independent particles, without local fields or spin–orbit coupling. The free electrons' damping isn't calculated, but taken as 0.1 eV. The transitions between bands are smeared by 0.1 eV, and their lifetimes, which would smooth peaks and dips, are left out.", "A reflectance is a flat surface's at normal incidence, and the colour is that of its mirror reflection in daylight. They and ε are means over polarisations. The film is free-standing and has that mean ε, and the sunlight is AM1.5G. The sphere is far smaller than the wavelength, and a value for a range is a mean over photon energy. The dip is the lowest clear local minimum from 390 to 750 nm, and its place is only rough.", "The lowest plasmon is taken as the first energy at which ε₁ rises through zero with an ε₂ under 2, or under 5 if that zero is sharp."], "values": {"unscreened_plasma_energy_of_free_electrons_eV": 3.35, "least_unscreened_plasma_energy_over_polarisations_eV": 2.48, "polarisation_of_plasmon_and_onset": "along a", "lowest_plasmon_eV": null, "interband_onset_eV": null, "reflectance_percent": {"450 nm": 44, "550 nm": 40, "633 nm": 42, "650 nm": 43}, "permittivity_at_633_nm": {"ε1": 1.3, "ε2": 9.2}, "dip_in_reflectance": {"wavelength_nm": 550, "reflectance_percent": 40}, "interband_ε2": {"0.5 eV": 50, "0.75 eV": 28, "1 eV": 25, "1.25 eV": 16, "1.5 eV": 13, "2 eV": 9.1, "3 eV": 9.5, "5 eV": 6.4}, "colour_CIELAB": {"L*": 70, "a*": 2, "b*": -4, "C*": 4}, "sunlight_absorbed_by_an_opaque_piece_percent": 51, "daylight_through_a_10_nm_film_percent": 41, "width_of_hyperbolic_range_eV": 0.0, "absorption_of_a_small_sphere_in_water_um2_per_um3": {"400 to 700 nm": 17, "700 to 1350 nm": 6.5}, "mean_interband_ε2_from_800_to_2500_nm": 24}, "structure": {"cell": {"a": 4.636, "b": 5.494, "c": 9.086}, "sites": [["Sr", "4i", 0, 0, 0.3047], ["Pd", "2b", 0, 0.5, 0.5], ["Pt", "4g", 0, 0.2552, 0]], "relaxed_in": "r²SCAN", "starting_structure": "a calculated one from the Alexandria database"}, "ground_state": {"method": "r²SCAN", "program": "dft", "energy_above_hull_meV_per_atom": 15, "magnetic_order": "none"}, "notes_on_the_results": {"notes": ["The free electrons' plasma energy is 3.35 eV (3.9 along a, 3.5 along b and 2.5 along c). The plasmon is given for light polarised along a, where the crystal conducts best. That polarisation's ε₁ first rises through zero at 2.06 eV, but with an ε₂ of 11 that is too damped to count as a plasmon. That polarisation has no plasmon up to 24 eV. By axis, the lowest plasmons are: none under 8 eV (a zero at 2.06 eV is too damped) along a, 7.31 eV (a zero at 3.00 eV is too damped) along b and none under 8 eV (a zero at 0.80 eV is too damped) along c.", "Up to 8 eV, the mean ε₂ of the transitions between bands has a local peak of 11 at 2.5 eV. For light polarised along a, the ε₂ of the transitions between bands is already over 1 at 0.3 eV, the lowest energy that is looked at, so no onset is given.", "At 633 nm, by axis, ε is −1.7 + 11i along a, −3.0 + 13i along b and 8.4 + 4.2i along c. Depending on the polarisation, it reflects 47% along a, 52% along b and 27% along c, a contrast of 24 points by the unrounded values.", "The absorption of a small sphere of it in water has no strong, clear peak between 0.5 and 5 eV, but rises to 98 μm² per μm³ by 5 eV. The sphere's plasmon needs ε₁ near −3.5 and a small ε₂.", "From 0.80 eV to 4.94 eV, ε₁ is negative for one polarisation and positive for another, and that is the widest of several such stretches. But to count as hyperbolic it has to be larger in size than ε₂ in both, and no such range is 0.05 eV wide. Within that stretch it comes nearest at 1.24 eV, where ε is −5.7 + 20i along a, −20 + 26i along b and 6.9 + 4.6i along c."]}, "run_times": {"this_property": ["r²SCAN single point with independent-particle optics (5 atoms, 576 k-points, 58 empty bands, k·p interpolation between the k-points): 17 min on 4 vCPUs (AMD EPYC)."]}}